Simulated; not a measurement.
{"property": "capture of carriers at a defect's level", "host": "α-Al₂O₃", "formula": "Al2O3", "space_group": "R-3c", "defect": "Hf on a site of Al next to a vacancy of Al", "symbol": "Hf_Al–v_Al", "level": "(+1/0)", "series": ["Capture at the levels of Hf_Al–v_Al in α-Al₂O₃", "Capture at the (+1/0) level of Hf_Al in α-Al₂O₃, alone and with a neighbouring defect", "Capture at the (+1/0) level of v_Al in α-Al₂O₃, alone and with a neighbouring defect"], "method": "Every value is calculated by DFT, and not measured, in our plane-wave PAW DFT code. Each is under its method's name: the screened hybrid HSE06; DD-r²SCAN, which is r²SCAN with a share of 1/ε∞ = 0.322 of unscreened exact exchange; the middle-range hybrid HISS; or plain r²SCAN, whose gap is too narrow. The cell has 190 sites, on r²SCAN's lattice, with one mean-value k-point and smooth cutoffs centred on 510 eV (HSE06 and HISS) and 540 eV (DD-r²SCAN and r²SCAN). Each charge's start came from a search of many sites, shapes and spins in r²SCAN and HSE06, on an earlier build. HSE06 relaxed those starts. To find two states that a downhill path joins, one charge's structure is then given the other charge and relaxed. Each method relaxed both states at those spins, and followed each along the line through the minima, with closed shells kept unpolarised. Lower electronic states were searched for at both minima's structures, and not at the other points. The points take a looser SCF tolerance than the default, which moved a test's energy by under 0.2 meV. Where the carrier leaves its orbital on the defect, the difference of the two curves is extended as a straight line. Levels have Kumagai and Oba's correction (Phys. Rev. B 89, 195205), and count from that method's own band edges. The ions beyond the cell are added, as a second vibration that a point charge displaces, to the relaxation energies, Huang–Rhys factors, light, barriers and cross-sections. Cross-sections follow Alkauskas, Yan and Van de Walle (Phys. Rev. B 90, 075202), on each method's anharmonic curves. All take HSE06's electron–phonon coupling with the bands within 26 meV of the edge, uncorrected for the cell's charge, and a point charge's Sommerfeld factor at HSE06's harmonic mean mass. That analysis is by our own code. There is no spin–orbit coupling, dispersion term, vibrational entropy or narrowing of the gap by vibrations.", "lab_check": {"result": "This kind missed most of the marks that were set before it was compared with measurements. Only its levels passed. The figures are HSE06's, mostly for Si, Ge and GaN, and no gate oxide or silicon nitride was checked.", "levels": "Passed in HSE06 and DD-r²SCAN, and missed in the other two. 55 of 57 were found, and missed by 0.13 eV on average (10% of the gap), and by up to 0.67. DD-r²SCAN's missed by 0.13, HISS's by 0.18 and r²SCAN's by 0.28. Differences within a host missed by 0.14 eV, which is 90% of their mean size, though those over 0.2 eV had the right sign in 93% of pairs. The only three in oxides (Ga₂O₃ and ZnO) were all about 0.4 eV too shallow (34 to 71% of their depth). HSE06's gaps of GaN and AlN are 8% too narrow, and the other hybrids' 5 to 16% too wide. Oxides' gaps may be further off.", "relaxation_energies": "Missed. 20 were too large by 0.17 eV on average (53% of the measured mean), as an offset and not a factor, and the other hybrids' were larger still. In GaN about 0.07 eV of that comes from how the measured ones are defined. Changes within a host were good to 28%, and those over 0.1 eV had the right sign in 96% of pairs. Ten phonon energies were 37% too low, largely as they leave out the ions beyond the cell.", "light": "Missed. All 16 energies were too low, by 0.45 eV on average (17%; DD-r²SCAN's missed by 12% and HISS's by 11%) and by up to 1.3 in ZnO, though changes over 0.2 eV within a host all had the right sign. Ten widths in GaN were within 11% on average, but their order was unreliable.", "cross_sections": "Missed badly. 30 of 44 got a value. The 16 that release under three times their relaxation energy were off by a median factor of 10, and by up to 10⁵. The other 14 were off by a median factor of about 6,000, and by up to 10¹⁰ or more, nearly all too low, as were all 7 at attractive centres.", "barriers": "Missed. The cross-sections' own had a value for only 11, which missed by 0.02 eV on average, or as much as their size. Of the 16 classical barriers on the curves, 8 were under 0.1 eV, and the rest were 0.12 to 2.3 eV. So a high barrier or a small cross-section here doesn't show that the real capture is slow."}, "known_error": "A random sample, of 69 levels of 25 defects, was repeated in HSE06 in a cell about twice as large, at one k-point. In gaps over 2 eV the levels moved by 0.3% of the gap on average, the relaxation energies by 1.5% of their mean and the barriers by 5% of theirs. In narrower gaps those were 1.3%, 7% and 27%, the last mostly in a few cases. Cross-sections typically moved under twofold, but at worst by over 10⁵ (in Ge). By the later, fuller set of those repeats, about one in nine distances between the minima, and one in seven Huang–Rhys factors, moved by 10% or more. Searching 26 crossings in all coordinates changed their barriers by about 20% of their mean, and lowered 5 by over 0.1 eV. In a small cell, VASP's HSE06 repeated 172 sums of the two relaxation energies to 0.3% of their mean in the wider gaps, and to 0.5% in the narrower. In one more it ended in another electronic state, and was 55% higher. A barrier that rests on an extended curve is rough. Searching 61 defects again, with three times the random moves, found a lower state at 7 of their 183 stable charges (4%).", "definitions": "Q is the mass-weighted distance along the straight line from the higher charge's minimum (x = 0) to the lower's (x = 1). A charge's relaxation energy is its energy at the other's structure above its own minimum. Its phonon energy is from the cell's curvature along Q about that minimum, and its Huang–Rhys factor counts the phonons in its relaxation. A barrier on the curves is the least classical energy at which the two states meet, with the carrier at its band's edge. Tunnelling or a crossing off the line can make a real activation energy far lower, and a repulsive centre's field adds to it. Marcus's is (released − λ)²/4λ, for the mean relaxation energy λ, where the two are within twofold. A capture is inverted if it releases more than the final charge's relaxation energy. Light's energies are vertical ones, between the level and that band's edge. They're given where they lie in the gap and both charges keep the carrier on the defect, and don't show that it glows. A width is at half height, for a Gaussian. It takes one vibration along the line for all those in the cell, and so is narrower than they would give wherever soft and stiff ones both take part. A cross-section is for direct capture by many phonons alone, into one final structure, and is the coefficient over √(3kT/m), with the density-of-states mass. It leaves out capture through excited or hydrogen-like states, other vibrations, Auger capture and light, so a real one can be far larger. The carrier is taken to be in its band, though many oxides trap holes by themselves. A host's atom between the sites, with an empty site beside it, has sometimes just swung aside by about 1 Å, with its bonds whole. A small v is a vacancy.", "notes_with_values_in_HSE06_unless_they_name_another_method": ["Some of these results are doubtful; see the notes after them."], "band_gap_eV": {"HSE06": 8.11, "DD-r²SCAN": 10.15, "HISS": 9.45, "r²SCAN": 7.15}, "level_above_valence_band_eV": {"HSE06": 0.97, "DD-r²SCAN": 2.03, "HISS": 1.48, "r²SCAN": 0.31}, "distance_between_the_minima_u½Å": {"HSE06": 1.64, "DD-r²SCAN": 1.69, "HISS": 1.69, "r²SCAN": 1.3}, "longest_move_of_an_atom_Å": {"HSE06": 0.16, "DD-r²SCAN": 0.19, "HISS": 0.19, "r²SCAN": 0.14}, "part_of_each_relaxation_energy_from_ions_beyond_the_cell_eV": 0.39, "states": [{"charge": 1, "net_spin_μB": 3, "structure_in_HSE06": "One Hf lies 0.31 Å from a 6-fold site of Al, with 6 O at 1.92 to 2.26 Å. A 6-fold site of Al is empty, 2.50 Å from the Hf.", "relaxation_is_a_rough_one_from_an_extended_curve_in": "HSE06 and r²SCAN", "relaxation_energy_eV": {"HSE06": 1.25, "DD-r²SCAN": 1.58, "HISS": 1.57, "r²SCAN": 0.69}, "phonon_energy_meV": {"HSE06": 55, "DD-r²SCAN": 60, "HISS": 60, "r²SCAN": 46}, "Huang_Rhys_factor": {"HSE06": 19.0, "DD-r²SCAN": 23.0, "HISS": 23.0, "r²SCAN": 9.9}}, {"charge": 0, "net_spin_μB": 2, "structure_in_HSE06": "One Hf lies 0.30 Å from a 6-fold site of Al, with 6 O at 1.90 to 2.25 Å. A 6-fold site of Al is empty, 2.51 Å from the Hf.", "relaxation_energy_eV": {"HSE06": 1.21, "DD-r²SCAN": 1.65, "HISS": 1.66, "r²SCAN": 0.77}, "phonon_energy_meV": {"HSE06": 59, "DD-r²SCAN": 64, "HISS": 64, "r²SCAN": 47}, "Huang_Rhys_factor": {"HSE06": 17.0, "DD-r²SCAN": 23.0, "HISS": 23.0, "r²SCAN": 12.0}}], "electron_capture": {"reaction": "Hf_Al–v_Al(+1) + e⁻ → Hf_Al–v_Al(0)", "centre": "attractive", "energy_released_eV": {"HSE06": 7.14, "DD-r²SCAN": 8.12, "HISS": 7.96, "r²SCAN": 6.84}, "barrier_rests_on_an_extended_curve_in": "DD-r²SCAN, HISS and r²SCAN", "barrier_on_the_curves_eV": {"HSE06": "not found, as the level stops moving", "DD-r²SCAN": "over 2.5", "HISS": "over 2.5", "r²SCAN": "over 2.5"}, "Marcus's_barrier_eV": {"HSE06": "over 2.5", "DD-r²SCAN": "over 2.5", "HISS": "over 2.5", "r²SCAN": "over 2.5"}, "emitted_light_eV": {"HSE06": 5.93, "DD-r²SCAN": 6.47, "HISS": 6.3, "r²SCAN": 6.08}, "its_width_at_0_K_eV": {"HSE06": 0.57, "DD-r²SCAN": 0.74, "HISS": 0.74, "r²SCAN": 0.56}, "absorbed_light_that_frees_the_carrier_eV": {"DD-r²SCAN": 9.7}, "doubts_on_the_cross_section": "An attractive centre often captures much faster through its hydrogen-like states.", "direct_multiphonon_cross_section_at_300_K_cm²": {"DD-r²SCAN": "under 1e-24", "HISS": "under 1e-24", "r²SCAN": "under 1e-24"}, "in_HSE06": {"coupling_eV_per_u½Å": 0.011, "coupling_taken_at": "Hf_Al–v_Al(+1)", "Sommerfeld_factor_at_300_K": 10.0}}, "hole_capture": {"reaction": "Hf_Al–v_Al(0) + h⁺ → Hf_Al–v_Al(+1)", "centre": "neutral", "energy_released_eV": {"HSE06": 0.97, "DD-r²SCAN": 2.03, "HISS": 1.48, "r²SCAN": 0.31}, "barrier_rests_on_an_extended_curve_in": "HSE06, DD-r²SCAN and r²SCAN", "barrier_on_the_curves_eV": {"HSE06": 0.02, "DD-r²SCAN": 0.04, "HISS": 0.0, "r²SCAN": 0.06}, "Marcus's_barrier_eV": {"HSE06": 0.01, "DD-r²SCAN": 0.03, "HISS": 0.0, "r²SCAN": 0.06}, "emitted_light_eV": {"DD-r²SCAN": 0.45}, "absorbed_light_that_frees_the_carrier_eV": {"HSE06": 2.18, "DD-r²SCAN": 3.68, "HISS": 3.14, "r²SCAN": 1.08}, "direct_multiphonon_cross_section_at_300_K_cm²": {"HSE06": 4.9e-15, "DD-r²SCAN": 3.7e-15, "HISS": 7.5e-15, "r²SCAN": 1.4e-15}, "its_range_among_the_hybrids_in_decades": 0.3, "in_HSE06": {"coupling_eV_per_u½Å": 0.034, "coupling_taken_at": "Hf_Al–v_Al(+1)", "Sommerfeld_factor_at_300_K": 1.0, "coefficient_at_300_K_cm³_per_s": 3.9e-08, "cross_section_cm²": {"150 K": 7.1e-15, "450 K": 3.8e-15}, "its_activation_energy_near_300_K_eV": -0.02}}, "agreement_between_methods": {"the_level_lies": {"in the gap's lower half": "HSE06, DD-r²SCAN, HISS and r²SCAN"}, "the_lower_barrier_on_the_curves_is": {"the hole's": "DD-r²SCAN, HISS and r²SCAN"}, "the_electron's_capture_is": {"inverted": "HSE06, DD-r²SCAN, HISS and r²SCAN"}, "the_hole's_capture_is": {"not inverted": "HSE06, HISS and r²SCAN", "inverted": "DD-r²SCAN"}, "range_of_λ_among_the_hybrids_as_percent_of_its_mean": 26}, "atoms_in_HSE06": {"orbital_that_takes_the_carrier": "By Löwdin's projections at x = 0.5 and one k-point, which can make like atoms differ, it has 55% on O10 (mostly p) and 16% on O13 (mostly p), and 5% on the half of the atoms that is furthest from the defect.", "bonds_and_near_distances_that_change_most_Å_from_+1_to_0": ["O10–O13 2.39 → 2.63", "Al2–O12 1.941 → 2.083", "Al1–O10 1.997 → 1.858", "O2–O10 4.233 → 4.100", "O4–O10 3.055 → 2.928", "O10–Al2 1.877 → 1.759", "Al4–O13 2.043 → 1.945", "Al1–O11 1.881 → 1.979", "Al3–O14 1.859 → 1.941", "O5–O10 2.750 → 2.681"], "shortest_distances_between_a_vacancy's_neighbours_Å": ["O–O 2.51 → 2.52 (2.53 in the perfect crystal)", "O–O 2.60 → 2.65 (2.53 in the perfect crystal)", "O–O 2.75 → 2.68 (2.53 in the perfect crystal)", "O–O 2.80 → 2.82 (2.73 in the perfect crystal)", "O–O 2.82 → 2.84 (2.62 in the perfect crystal)", "O–O 2.92 → 2.86 (2.62 in the perfect crystal)"], "columns": "atom | place at x = 0, in Å from the defect's middle | move to x = 1, in Å | moments at x = 0 and 1, in μB | Bader charges likewise", "nearest_atoms": ["Hf1 | 0.01 -1.22 0.26 | 0.01 -0.01 -0.01 | 0.00 0.00 | 2.74 2.73", "O1 | -0.93 0.14 1.23 | -0.01 -0.06 0.00 | 0.02 0.01 | -1.53 -1.53", "O2 | 0.75 -0.28 -1.30 | 0.00 0.00 -0.01 | 0.02 0.02 | -1.53 -1.54", "O3 | 1.78 -1.64 1.11 | 0.01 -0.01 0.00 | 0.00 0.00 | -1.61 -1.61", "O4 | 1.01 2.77 -1.12 | 0.02 0.01 -0.01 | 0.74 0.73 | -1.04 -1.05", "O5 | 1.46 1.19 1.18 | 0.03 -0.04 -0.03 | 0.02 0.00 | -1.68 -1.70", "O6 | -1.89 1.34 -1.12 | 0.00 0.00 0.00 | 0.74 0.73 | -1.04 -1.05", "O7 | -1.53 -1.54 -1.15 | 0.00 0.00 0.00 | 0.00 0.00 | -1.64 -1.64", "O8 | -0.96 -2.92 1.08 | 0.00 0.00 0.00 | 0.00 0.00 | -1.64 -1.64", "O9 | 0.76 -2.82 -1.15 | 0.00 -0.01 0.00 | 0.00 0.00 | -1.67 -1.67", "O10 | -0.87 2.65 1.29 | 0.11 -0.05 -0.11 | 0.69 0.02 | -1.09 -1.69", "Al1 | 0.00 1.24 2.40 | -0.03 0.06 -0.12 | 0.01 0.00 | 2.59 2.59", "Al2 | -2.43 2.62 0.24 | 0.14 -0.02 0.07 | 0.02 0.01 | 2.59 2.59", "O11 | 0.91 -0.17 3.25 | 0.00 0.01 -0.01 | 0.00 0.00 | -1.72 -1.72", "Al3 | 0.06 4.09 1.97 | -0.07 -0.08 -0.03 | 0.01 0.00 | 2.59 2.59", "O12 | -3.83 2.56 -1.10 | 0.01 0.01 0.00 | 0.13 0.13 | -1.63 -1.62", "O13 | -1.47 3.95 3.20 | 0.00 0.06 0.09 | 0.18 0.00 | -1.58 -1.72", "O14 | 0.74 5.25 3.25 | -0.02 0.00 -0.01 | 0.00 0.00 | -1.73 -1.73", "Al4 | 0.02 3.95 4.59 | -0.03 0.02 -0.03 | 0.00 0.00 | 2.59 2.59"]}, "curves_in_HSE06": {"columns": "x | Q in u½Å | the cell's energy in eV above its own minimum, of Hf_Al–v_Al(+1) | of Hf_Al–v_Al(0). Brackets mark a point that the curve leaves out, as one charge's electrons are changing their state there or before it, and a dash one that wasn't obtained.", "points": ["-1.57 | -2.58 | 2.611 | –", "-1.17 | -1.91 | 1.408 | (2.706)", "-0.77 | -1.27 | 0.607 | (1.800)", "-0.39 | -0.63 | 0.148 | 1.221", "0.00 | 0.00 | 0.000 | 0.814", "0.25 | 0.41 | 0.060 | 0.534", "0.50 | 0.82 | 0.232 | 0.261", "0.75 | 1.23 | 0.496 | 0.068", "1.00 | 1.64 | (0.789) | 0.000", "1.36 | 2.23 | (1.118) | 0.149", "1.72 | 2.82 | – | 0.606", "2.09 | 3.42 | – | 1.406", "2.47 | 4.04 | – | 2.607"]}, "host_crystal": {"primitive_cell_Å": ["-4.7596 0.0000 0.0000", "2.3798 -4.1219 0.0000", "-2.3798 1.3740 4.3321"], "supercell_matrix": [[-2, -3, -1], [0, 2, -1], [3, 0, -1]], "nearest_image_Å": 12.7, "means_over_directions_in_r²SCAN": {"optical_permittivity": 3.1, "static_permittivity": 10.1, "mean_longitudinal_optical_phonon_meV": 108}, "masses_of_one_band_and_valley_in_HSE06": {"electron": {"density_of_states": 0.38, "harmonic_mean": 0.38}, "hole": {"density_of_states": 2.1, "harmonic_mean": 0.9}}}, "notes_on_the_results": {"notes_with_values_in_HSE06_unless_they_name_another_method": ["In the search for starts Hf_Al–v_Al(+1) had another spin within 0.1 eV, so its spin is undecided.", "In HSE06 the level stops moving along the line before it reaches the conduction band. An excited state, which an extended curve may follow, or other motions could still take it there, so this doesn't show that electrons are captured slowly.", "In HSE06 the carrier moves to other atoms on the way to the conduction band, and the curves follow it. Its first orbital might still reach the band."]}, "run_times": ["HSE06 relaxation and search for lower electronic states in our DFT code, 3 runs (189 atoms): 23 to 48 s each on one H100.", "HSE06 in our DFT code: both charges' relaxations, the points of both curves, and the searches for lower electronic states (189 atoms): 191 s on one H100.", "HSE06 relaxation of the perfect supercell, and band edges in the primitive cell, in our DFT code (190 atoms): 22 s on one H200.", "HSE06 electron–phonon couplings with the band edges in our DFT code (189 atoms): 138 s on one H100.", "DD-r²SCAN in our DFT code: both charges' relaxations, the points of both curves, and the searches for lower electronic states (189 atoms): 282 s on one H100.", "DD-r²SCAN relaxation of the perfect supercell, and band edges in the primitive cell, in our DFT code (190 atoms): 14 s on one H200.", "HISS in our DFT code: both charges' relaxations, the points of both curves, and the searches for lower electronic states (189 atoms): 272 s on one H100.", "HISS relaxation of the perfect supercell, and band edges in the primitive cell, in our DFT code (190 atoms): 28 s on one H200.", "r²SCAN in our DFT code: both charges' relaxations, the points of both curves, and the searches for lower electronic states (189 atoms): 850 s on 32 vCPUs (AMD EPYC 9755).", "r²SCAN relaxation of the perfect supercell, and band edges in the primitive cell, in our DFT code (190 atoms): 12 s on 32 vCPUs (AMD EPYC)."]}